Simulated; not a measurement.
{"formula": "SrIr2Sn2", "space_group": "I4/mmm", "property": "Mössbauer parameters", "of": {"nucleus": "119Sn"}, "method": {"name": "r²SCAN", "program": "dft", "known_error": "In our tests its isomer shifts missed 27 measured ones by 0.12 mm/s on average, and its splittings were typically a quarter off, and too large for tin(II)."}, "notes": ["The parameters are for atoms at rest. Velocities are for the γ ray of 23.87 keV. The splitting has the sign of eQVzz, for the excited level's tabulated quadrupole moment Q of −132 mb (Stone, IAEA, INDC(NDS)-0833, 2021).", "The isomer shift is against CaSnO₃ or SnO₂, from the density at the nucleus by a straight line that is fitted to the measured shifts of 27 sites. How well it ranks similar crystals hasn't been tested.", "Spin–orbit coupling is left out, which can move the gradients at and beside Ir and Sn. In our tests it moved some heavy elements' by next to nothing, and Bi's in Bi₂Se₃ by over half."], "values": {"sites": {"Sn": {"isomer_shift_mm_per_s": 1.61, "quadrupole_splitting_mm_per_s": -0.65, "Vzz_1e21_V_per_m2": 7.86, "asymmetry": 0, "Vzz_axis": "along c"}}}, "structure": {"cell": {"a": 4.428, "c": 11.51}, "sites": [["Sr", "2a", 0, 0, 0], ["Ir", "4d", 0, 0.5, 0.25], ["Sn", "4e", 0, 0, 0.3703]], "relaxed_in": "r²SCAN", "starting_structure": "a calculated one from the Open Quantum Materials Database"}, "ground_state": {"method": "r²SCAN", "program": "dft", "energy_above_hull_meV_per_atom": 49, "magnetic_order": "none"}, "notes_on_the_results": {"notes": ["By Löwdin's projections, Sn's valence shell holds 1.31 s and 2.84 p electrons, of which the p orbital along the axis of Vzz holds 0.88 electrons, and the two across it 0.98 each on average. These counts move charge from anions to cations, so they compare only between sites with like neighbours, and to about 0.03 electron. In our tests an imbalance of under 0.2 electron followed the gradient poorly. In a few test crystals an s electron was worth about +3.6 mm/s of shift, and a p electron −0.4.", "The remaining notes are on the crystal's structure and ground state.", "The crystal lies 49 meV per atom above another structure of this formula, one from OQMD in space group P4/nmm."]}, "run_times": {"this_property": ["r²SCAN single point with electric field gradients (5 atoms, 4,000 k-points): 15 s on 16 vCPUs (Intel Xeon).", "r²SCAN single point with electric field gradients (5 atoms, 1,600 k-points): 9 s on 4 vCPUs (AMD EPYC).", "r²SCAN single point (5 atoms, 864 k-points): 10 s on 4 vCPUs (AMD EPYC).", "Together these used 5.3 vCPU-minutes."]}}